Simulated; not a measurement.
{"formula": "MgSiO3", "space_group": "P2_1/c", "property": "large polarons", "method": {"name": "r²SCAN, by Fröhlich's model and Feynman's solution of it, from the band masses, the Born charges and the vibrations at Γ", "program": "dft", "known_error": "In our tests on six simple semiconductors and halides, the electrons' coupling lay within 20% of the value that follows from measurements in five (listed by Devreese, arXiv:cond-mat/0004497) and was half of it in CuCl (whose measured phonon we took from memory), and holes, edges of d or f bands and compounds of Pb, Bi or Po weren't tested."}, "notes": ["Masses are in electron masses, at the polar phonons' energy from each band edge, and α is the Fröhlich coupling. The model leaves out short-range forces, which can trap a carrier whatever its α.", "The remaining notes are on the crystal's structure and ground state.", "The gap in r²SCAN is typically 20 to 30% too narrow, by our tests."], "caution": "Some of these results are doubtful; see the notes after them.", "values": {"electron_frohlich_coupling": 1.9, "electron_polaron_binding_meV": 167, "electron_polaron_mass_m_e": 0.63, "hole_frohlich_coupling": 7.93, "hole_polaron_binding_meV": null, "hole_polaron_mass_m_e": null, "mean_longitudinal_polar_phonon_meV": 86}, "structure": {"cell": {"a": 9.375, "b": 8.81, "c": 5.166, "beta": 103.28}, "sites": [["Mg", "4e", 0.2441, 0.0127, 0.4574], ["Mg", "4e", 0.2489, 0.6536, 0.4652], ["Si", "4e", 0.0536, 0.1629, 0.825], ["Si", "4e", 0.4567, 0.159, 0.2527], ["O", "4e", 0.1057, 0.193, 0.1542], ["O", "4e", 0.1239, 0.6604, 0.7474], ["O", "4e", 0.1344, 0.0176, 0.7447], ["O", "4e", 0.3665, 0.6604, 0.1797], ["O", "4e", 0.3769, 0.5009, 0.6979], ["O", "4e", 0.3938, 0.2185, 0.5114]], "relaxed_in": "r²SCAN", "starting_structure": "a measured one from the Crystallography Open Database"}, "ground_state": {"method": "r²SCAN", "program": "dft", "energy_above_hull_meV_per_atom": 0, "magnetic_order": "none"}, "notes_on_the_results": {"notes": ["ε∞ is 2.73 and ε₀ is 6.91, and 1/ε∞ − 1/ε₀, as a mean over directions, is 0.220. The longitudinal polar modes that screen most lie between 46 and 140 meV. One mean stands for them only roughly.", "Electrons, at Γ: the conductivity mass is 0.44, and α uses ⟨√m⟩² = 0.44. Summed over the polar modes, α is 1.90, and with a mean phonon of 86 meV the length √(ħ/2mω) is 10.0 Å. The polaron is bound by 167 meV, and its mass is 0.63.", "Holes, at Γ: the conductivity mass is 6.1, and α uses ⟨√m⟩² = 7.6. Summed over the polar modes, α is 7.93, and with a mean phonon of 85 meV the length √(ħ/2mω) is 2.4 Å. The polaron is bound by 812 meV, and its mass is 430. With the band's anisotropy, the coupling is taken to add to the polaron's mass as α = 9.16 would in a round band. By direction and band, the masses run from about 3.2 to 18 or more, so one mass stands for them only roughly. The polaron's binding and mass count as no value, since so strongly coupled a carrier may well trap itself and hop, which a large polaron's model doesn't describe."]}, "run_times": {"this_property": ["r²SCAN DFPT Γ-point phonons, permittivity and Born charges with their ground state (40 atoms, 24 k-points): 11 min on 16 vCPUs (AMD EPYC).", "r²SCAN single point with band energies (40 atoms, 24 k-points, bands at 105 k-points): 18 s on 16 vCPUs (AMD EPYC).", "Together these used 3.0 vCPU-hours."]}}